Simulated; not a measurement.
{"formula": "Sc8SnSb5", "space_group": "I-4", "property": "magnetic ground state among collinear orders", "method": {"name": "r²SCAN", "program": "dft", "known_error": "On metals with no moment on V to Ni or in an f shell in our tests, it told rightly whether a magnet has a net moment or is an antiferromagnet in 4 of 7, gave moments to 7 of 18 that have no magnetic order, and made weak magnets' moments several times too large. Its competing phases and elements may have used any of our builds. Put on one zero, their energies agreed within 0.13 meV per atom in nine of ten, but about one magnetic run in fifty ended in another state."}, "notes": ["The moments are spins alone, and a site's is that within a sphere whose radius is about 0.4 of its atom's shortest bond.", "A label such as Sc1 counts that element's sites, in the structure's order.", "The values with spin–orbit coupling rest on a further run, with no atom moved and the spins started along c. All the others leave it out.", "The polarisation is averaged over about 0.1 eV.", "r²SCAN can give a metal moments that are too large, or that the real one lacks, and can choose the wrong order."], "caution": "Some of these results are doubtful; see the notes after them.", "values": {"magnetic_order": "ferromagnetic", "kind_of_order_is_decided_in_this_method": true, "net_moment_μB_per_formula_unit": 4.98, "magnetisation_T": 0.18, "site_moments_μB": {"Sc1": 0.42, "Sc2": 0.41, "Sn": -0.08, "Sb1": -0.05, "Sb2": -0.06}, "spin_polarisation_at_fermi_level_percent": 91, "whole_band_gap_of_the_insulating_spin_eV": 0.22, "with_spin_orbit": {"sizes_of_spin_moments_μB": {"Sc": 0.42}, "net_spin_moment_μB_per_formula_unit": 5.0}, "without_it_on_the_same_k_points": {"sizes_of_spin_moments_μB": {"Sc": 0.41}, "net_spin_moment_μB_per_formula_unit": 4.98}, "list_of_orders": [{"order": "parallel spins", "energy_meV_per_magnetic_atom": 0}, {"order": "spins opposed in all of the Sc1–Sc1 pairs at 3.30 Å and all of the Sc1–Sc2 pairs at 4.20 Å (0.2 μB on only 3/4 of the Sc)", "energy_meV_per_magnetic_atom": 29}, {"order": "spins opposed in none of the Sc1–Sc1 pairs at 3.30 Å and half at 4.22 Å (0.2 μB on only half of the Sc)", "energy_meV_per_magnetic_atom": 34}]}, "structure": {"cell": {"a": 8.711, "c": 8.731}, "sites": [["Sc", "8g", 0.0762, 0.1731, 0.298], ["Sc", "8g", 0.0774, 0.3252, 0.9515], ["Sn", "2a", 0, 0, 0], ["Sb", "2c", 0, 0.5, 0.25], ["Sb", "8g", 0.1242, 0.2505, 0.6245]], "relaxed_in": "r²SCAN", "starting_structure": "a calculated one from the Alexandria database"}, "ground_state": {"method": "r²SCAN", "program": "dft", "energy_above_hull_meV_per_atom": 22}, "notes_on_the_results": {"notes": ["By their coarse meshes of k-points, the list's energies can be several meV off.", "This is the lowest state found from 12 collinear starts. The list's distances and energies, per Sc, are from rougher runs with fewer k-points, on the structure relaxed from parallel spins. With the two compared states relaxed and with the full k-points, the best other state lies 27 meV per Sc higher. The list leaves out the state without moments, which lies at +35.", "It is a half-metal, with its gap in the minority spin. The polarisation's average reaches an edge of that gap, so the polarisation isn't a half-metal's 100% in the other spin, and the crystal may only be near one."]}}